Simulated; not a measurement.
{"formula": "SrY2O4", "space_group": "Pnma", "property": "core-level shift in X-ray photoemission", "of": {"line": "O 1s", "reference": "IrO₂, in space group 136"}, "method": {"name": "r²SCAN without spin–orbit coupling, with a core electron taken out of one atom in a supercell of 84 atoms, and the valence electrons relaxed (ΔSCF). Our own script subtracts the reference crystal's result", "program": "VASP 6.6.1, with our DFT code and pydefect 0.10.1 for a charged supercell's images", "known_error": "In our tests on 16 lines of oxides with a gap, 11 shifts were 0.4 to 1.5 eV above the measured ones, by 1.1 on average, and the others, which were Ti's and those of the narrow-gap Bi₂O₂Se, were up to 0.8 below them."}, "notes": ["The hole leaves the supercell charged. The screening part includes a correction of +0.49 eV for its periodic images, with the electrons' permittivity of 3.8 to 3.9 that our DFT code gives in r²SCAN.", "Counted from the valence band's top, as the known error's measurements of such crystals are too, a shift tells as much of that top as of the atom's charge. Counted from the Fermi level, as most spectra are, the line would lie higher by up to that top's real distance from the conduction band. The top is r²SCAN's, whose error differs between kinds of state, so a small shift between two crystals with unlike tops may be the functional's.", "The sites of O are numbered as the structure lists them, and a value without a site is the mean over its atoms.", "A positive shift is a higher binding energy than the reference's. The initial-state part is from the level's depth in the ground state, and the screening part is positive where the hole is screened less well than in the reference. Satellites, vibrations and surfaces are left out.", "The level's depth is from the crystal's own cell, and the screening part from two runs of the supercell with the same settings, with the hole and without. There the hole's atom is a species of its own, and the others may have softer PAW files.", "The reference was calculated at its measured structure.", "The remaining notes are on the crystal's structure and ground state.", "The gap in r²SCAN is typically 20 to 30% too narrow, by our tests."], "structure": {"cell": {"a": 10.073, "b": 3.409, "c": 11.921}, "sites": [["Sr", "4c", 0.2472, 0.25, 0.1496], ["Y", "4c", 0.0769, 0.25, 0.3879], ["Y", "4c", 0.0771, 0.25, 0.8895], ["O", "4c", 0.075, 0.25, 0.5774], ["O", "4c", 0.2886, 0.25, 0.825], ["O", "4c", 0.3743, 0.25, 0.5199], ["O", "4c", 0.4855, 0.25, 0.2839]], "relaxed_in": "r²SCAN", "starting_structure": "a measured one from the Crystallography Open Database"}, "values": {"binding_energy_from_the_valence_band_top_eV": 527.51, "binding_energy_shift_eV": -2.49, "initial_state_part_eV": -4.1, "screening_part_eV": 1.61, "binding_energy_from_the_valence_band_top_by_site_eV": {"O1": 527.46, "O2": 527.69, "O3": 527.45, "O4": 527.43}, "binding_energy_shift_by_site_eV": {"O1": -2.54, "O2": -2.31, "O3": -2.55, "O4": -2.57}, "initial_state_part_by_site_eV": {"O1": -4.13, "O2": -3.9, "O3": -4.11, "O4": -4.24}, "screening_part_by_site_eV": {"O1": 1.6, "O2": 1.59, "O3": 1.57, "O4": 1.67}, "counted_from": "the valence band's top", "reference_counted_from": "the Fermi level"}, "ground_state": {"method": "r²SCAN", "program": "our DFT code", "energy_above_hull_meV_per_atom": 0, "magnetic_order": "none"}, "run_times": {"this_property": ["Our DFT code, r²SCAN DFPT permittivity and Born charges with their ground state (28 atoms, 24 k-points, 24-point k-mesh for the field's response in a reduced basis): 5.2 min on 16 vCPUs (AMD EPYC).", "pydefect, image-charge correction: 2 s on 4 vCPUs (AMD EPYC).", "Its runs, timed or not, include those on its reference."]}}